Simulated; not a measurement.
{"formula": "Ba4InSbO8", "space_group": "Cmmm", "property": "orbital make-up of the electronic states", "method": {"name": "r²SCAN, with Löwdin's projections of the states", "program": "our DFT code", "known_error": "In our tests on 61 crystals, our DFT code and VASP agreed within 0.05 eV on a centre and 1 point on a share nine times in ten, but another choice of orbitals often changes a share by 10 to 60% of itself, and typically moves a centre by 0.1 eV, or by 0.3 for an early metal's d and 0.7 for a metal's p."}, "notes": ["Our DFT code projects the states on free atoms' orbitals, made orthogonal by Löwdin's method, and our own script averages over energy, so counts and shares are approximate.", "A shell's centre is the mean energy of the middle 80% of its filled states, over all its element's atoms, and its marks are the means around their 10% and 90% points. Its count includes its share of the bonds, so a formally empty shell has one too.", "What a shell has below the lowest energy that is counted, as in the 2s bands of N, O and F, is left out, so its count can be short.", "Energies are from the valence-band top, and states are counted down to −12 eV, or −17 for Ba 5p, In 5s and Sb 5s. A shell may have gaps between its marks, so its centre is a mean and needn't be a level. Weight in a distant band can pull a mark far out, and the centre too.", "The shares of the highest filled and the lowest empty state are means over any states that are degenerate with them. Those within 0.3 eV can differ, since a flatter band nearby can outweigh that state.", "The empty d shell of Ba is projected on for the shares, and not for the counts.", "The d shell of Ba is wide enough to take in part of the neighbours' states, so its weight in the filled states can be too high.", "These states are calculated without spin–orbit coupling, which would split Ba 5p, In 5p and Sb 5p.", "The remaining notes are on the crystal's structure and ground state.", "The gap in r²SCAN is typically 20 to 30% too narrow, by our tests."], "caution": "Some of these results are doubtful; see the notes after them.", "structure": {"cell": {"a": 5.903, "b": 13.291, "c": 5.919}, "sites": [["Ba", "4i", 0, 0.3538, 0], ["Ba", "4j", 0, 0.1457, 0.5], ["In", "2a", 0, 0, 0], ["Sb", "2c", 0.5, 0, 0.5], ["O", "4i", 0, 0.1598, 0], ["O", "4j", 0, 0.348, 0.5], ["O", "8o", 0.2608, 0, 0.2641]], "relaxed_in": "r²SCAN", "starting_structure": "a calculated one from the Materials Project"}, "values": {"filled_shells": {"Ba 5p": {"electrons_per_atom": 5.9, "centre_eV": -10.61, "lower_mark_eV": -11.0, "upper_mark_eV": -9.8}, "In 5s": {"electrons_per_atom": 0.6, "centre_eV": -4.94, "lower_mark_eV": -12.2, "upper_mark_eV": -1.6}, "In 5p": {"electrons_per_atom": 0.7, "centre_eV": -3.14, "lower_mark_eV": -8.4, "upper_mark_eV": -1.1}, "Sb 5s": {"electrons_per_atom": 0.7, "centre_eV": -7.5, "lower_mark_eV": -9.0, "upper_mark_eV": -5.9}, "Sb 5p": {"electrons_per_atom": 1.1, "centre_eV": -4.16, "lower_mark_eV": -5.7, "upper_mark_eV": -2.6}, "O 2p": {"electrons_per_atom": 5.2, "centre_eV": -1.43, "lower_mark_eV": -4.3, "upper_mark_eV": -0.3}}, "shares_within_0.3_eV_of_the_valence_band_top_percent": {"O 2p": 91, "Ba 5d": 4, "the rest": 5}, "shares_within_0.3_eV_of_the_conduction_band_bottom_percent": {"O 2p": 24, "Sb 5s": 16, "In 5s": 13, "Ba 5d": 5, "the rest": 42}, "shares_of_the_highest_filled_state_percent": {"O 2p": 97, "the rest": 3}, "shares_of_the_lowest_empty_state_percent": {"O 2p": 22, "Sb 5s": 15, "In 5s": 12, "Ba 5d": 5, "the rest": 47}}, "ground_state": {"method": "r²SCAN", "program": "our DFT code", "energy_above_hull_meV_per_atom": 0, "magnetic_order": "none"}, "notes_on_the_results": {"notes": ["The highest energy at which Ba 5p holds most of the states is −10.15 eV, and the next band begins 2.20 eV above that.", "The rest of the states lies in shells that aren't named, such as most elements' outer s, or in no orbital, as between the atoms. At the conduction-band bottom it is so large that the named shells are a poor description. Most metals' empty p shells aren't projected on, so their neighbours' counts and shares take in part of that weight."]}, "run_times": {"this_property": ["Our DFT code, r²SCAN single point with density of states, 2 runs (14 atoms, 5×5×5 k-mesh, 1,210-point k-mesh for the density of states): 20 s each on 16 vCPUs (AMD EPYC).", "Of these, the runs added for the analysis of the shells (methods run: r²SCAN) used 5.3 vCPU-minutes.", "Of these, the runs added for the analysis of the band edges (methods run: r²SCAN) used 5.3 vCPU-minutes.", "A calculation may also rest on runs that weren't added for it."]}}